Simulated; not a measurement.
{"formula": "HfO2", "space_group": "P2_1/c", "property": "Seebeck coefficient against doping and temperature", "of": {"carriers": "electrons"}, "method": {"name": "Boltzmann equation at a constant relaxation time, on HSE06's bands with spin–orbit coupling, as our own script fitted them to its levels and r²SCAN's", "program": "The DFT code and BoltzTraP2 26.3.1", "known_error": "In our only tests with gaps over 1 eV in r²SCAN, on three oxides and TiCoSb, whose gaps reach 2.2 eV, it fell short of all 14 measured coefficients, typically by a third."}, "notes": ["BoltzTraP2 interpolated the bands from 230 k-points that symmetry leaves distinct, and misses further points near the edges by about 1 meV.", "Each mass is that of one parabolic band with as many electrons and the same conductivity or Seebeck coefficient.", "The values without an axis are for grains of all orientations side by side. In so low a symmetry the axes are the conductivity's principal ones, which are found anew at each doping and temperature.", "While one sign of carrier conducts, the coefficient depends on how the relaxation time changes with energy, and not on its length. The second set of values has scattering in proportion to the density of states, which in doped crystals missed measurements by more, nearly always falling short, and sometimes had the wrong sign.", "Doping only moves the Fermi level in the static crystal's bands, which is crude at 10²¹ per cm³. Phonon drag and polarons are left out, and whether the crystal can be so doped or so heated isn't calculated.", "The remaining notes are on the crystal's structure and ground state.", "The gap in r²SCAN is typically 20 to 30% too narrow, by our tests."], "caution": "Some of these results are doubtful; see the notes after them.", "structure": {"cell": {"a": 5.114, "b": 5.181, "c": 5.296, "beta": 99.49}, "sites": [["Hf", "4e", 0.2238, 0.0419, 0.2919], ["O", "4e", 0.0521, 0.7424, 0.5214], ["O", "4e", 0.4302, 0.1665, 0.6558]], "relaxed_in": "r²SCAN", "starting_structure": "a measured one from the Crystallography Open Database"}, "values": {"net_doping_per_cm3": [1e+18, 1e+19, 1e+20, 1e+21], "seebeck_coefficient_microvolt_per_K": {"300 K": [-561, -364, -180, -61], "600 K": [-663, -465, -272, -113], "900 K": [-724, -526, -330, -154]}, "seebeck_coefficient_with_scattering_by_density_of_states_microvolt_per_K": {"300 K": [-501, -306, -128, -27], "600 K": [-596, -399, -208, -61], "900 K": [-654, -456, -262, -94]}, "seebeck_coefficient_by_axis_microvolt_per_K": {"best conducting": {"300 K": [-566, -369, -185, -62], "600 K": [-668, -470, -277, -115], "900 K": [-727, -529, -333, -155]}, "second": {"300 K": [-553, -356, -171, -53], "600 K": [-650, -452, -259, -103], "900 K": [-710, -511, -316, -143]}, "third": {"300 K": [-569, -372, -189, -74], "600 K": [-682, -484, -291, -126], "900 K": [-746, -548, -352, -172]}}, "conductivity_over_relaxation_time_1e18_per_ohm_m_s": {"300 K": [0.019, 0.19, 1.9, 16], "600 K": [0.017, 0.17, 1.7, 15], "900 K": [0.016, 0.16, 1.5, 14]}, "conductivity_over_relaxation_time_by_axis_1e18_per_ohm_m_s": {"best conducting": {"300 K": [0.029, 0.29, 2.8, 26], "600 K": [0.027, 0.27, 2.7, 24], "900 K": [0.025, 0.25, 2.5, 23]}, "second": {"300 K": [0.023, 0.22, 2.1, 15], "600 K": [0.019, 0.18, 1.8, 14], "900 K": [0.016, 0.16, 1.5, 13]}, "third": {"300 K": [0.0063, 0.063, 0.62, 6.4], "600 K": [0.0063, 0.063, 0.63, 6.3], "900 K": [0.0063, 0.063, 0.62, 6.1]}}, "fermi_level_above_the_conduction_band_bottom_eV": {"300 K": [-0.1, -0.04, 0.03, 0.18], "600 K": [-0.27, -0.15, -0.02, 0.16], "900 K": [-0.46, -0.28, -0.09, 0.13]}, "conductivity_mass_in_electron_masses": {"300 K": [1.5, 1.5, 1.5, 1.8], "600 K": [1.6, 1.6, 1.7, 1.9], "900 K": [1.8, 1.8, 1.8, 2.0]}, "seebeck_mass_in_electron_masses": {"300 K": [1.7, 1.7, 1.7, 2.1], "600 K": [1.9, 1.9, 1.9, 2.1], "900 K": [2.0, 2.0, 2.0, 2.1]}, "highest_power_factor_over_relaxation_time_1e10_W_per_m_K2_s": {"300 K": 6.5, "600 K": 19, "900 K": 33}, "doping_at_that_power_factor_per_cm3": {"300 K": 3e+20, "600 K": 8e+20, "900 K": 1e+21}, "seebeck_coefficient_at_that_power_factor_microvolt_per_K": {"300 K": -119, "600 K": -128, "900 K": -154}, "gap_of_these_bands_eV": 5.69}, "ground_state": {"method": "r²SCAN", "program": "dft", "energy_above_hull_meV_per_atom": 0, "magnetic_order": "none"}, "notes_on_the_results": {"notes": ["The bands are r²SCAN's, corrected by a fit to HSE06's own levels at 44 k-points. Near the edges the fit misses a point that is left out of it by about 1 meV, on average.", "The bands have a gap of 5.69 eV, against a gap of 4.59 eV in r²SCAN with spin–orbit coupling.", "Within 0.3 eV of their bottom, the conduction bands have minima at the zone-boundary point k = (0.5, 0, 0) (one valley). Here k is in the reciprocal axes of the conventional cell. Valleys with a barrier of under 15 meV between them count as one.", "The highest power factor is sought among the dopings of 10¹⁷ to 10²¹ per cm³ that give the coefficient the carriers' own sign, and leave the Fermi level within 0.5 eV of the gap. At 900 K it is still rising at one of those limits."]}, "run_times": {"this_property": ["r²SCAN+SOC single point with band energies, 4 runs (12 atoms, 72 k-points): from 18 s (bands at 14 k-points) to 1.8 min (bands at 90 k-points) on 16 vCPUs, summing to 4.6 min.", "Gaussian-process model of a hybrid's correction to the bands, 3 runs: 1 to 2 s each on 4 vCPUs, summing to 4 s.", "HSE06+SOC single point with band energies, 3 runs (12 atoms, 36 k-points, light settings): from 7.2 min (bands at 9 k-points) to 15 min (bands at 12 k-points) on 16 vCPUs, summing to 30 min.", "BoltzTraP2, band interpolation and Boltzmann transport (12 atoms, 10 bands, 230 irreducible k-points): 6 s on 4 vCPUs (Intel Xeon).", "BoltzTraP2, band interpolation and search for valleys (12 atoms, 10 bands, 230 irreducible k-points): 2 s on 4 vCPUs (Intel Xeon).", "Together these used 9.2 vCPU-hours."]}}